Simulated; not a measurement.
{"what": "The passage of one Ir atom through monolayer h-BN with a four-atom hole (one B and its three neighbours).", "series": ["Metals through monolayer h-BN with a four-atom hole (one B and its three neighbours) (the metal changes)", "Ir through openings in monolayer h-BN (the opening changes)"], "method": "Plane-wave PAW DFT in our DFT code, with a smooth cutoff about 570 eV, Gaussian smearing of 0.01 eV, a dipole correction and a search for lower electronic states at each minimum and top. Structures, and every value that names no other method, are from r²SCAN+rVV10 on Γ alone, at its own lattice constant. The values of HSE06+rVV10, rev-vdW-DF2, RPBE are single points at those structures, and not their own minima or saddles. HSE06's rVV10 has our DFT code's own fitted damping. RPBE has no dispersion. The periodic cell is neutral, with one guest, and the sheet free-standing, with no substrate, metal film or field. Energies are static, with no zero-point or thermal terms, and with collinear spin and no spin–orbit coupling.", "search": "The learned potential PET-MAD-S 1.6 proposed the structures: it dropped the atom on up to ten spots of each face (or of one, where they're alike) and put it at 16 random places in the sheet, all within 3.1 Å of the defect's middle. The minima and tops given here were then relaxed in r²SCAN+rVV10, with every atom free and the cell fixed, the tops by a climbing elastic band. The atom was also dropped into the widest channel in r²SCAN+rVV10 itself. The path is the lowest over all those hops, which may be joined through copies by symmetry. Hops that looked far lower than the highest weren't climbed. No path was tried on which the atom stays behind in place of one of the sheet's, so a lower route may exist.", "lab_check": "The barriers are unchecked, as we found no measured one for a metal's passage through a known opening. Against related measurements, mostly on supported sheets or bulk crystals, r²SCAN+rVV10 missed two of our marks. Taking a top under the free atom's energy plus 0.3 eV as passable, it gave 4 of 5 reported outcomes (3 of them inferred with DFT's help), but not the only one that was blocked, Au at bilayer silica. For K on graphene it gave a binding 46% (0.46 eV) stronger, and a height just over 7% lower, than those on graphite, against marks of 25% and 7%. It met our marks on 6 bond lengths in graphene's holes (1.2% off on average; 4 are EXAFS fits of N-doped carbon powders) and on adatoms' sites and magnetism (5 of 6 right, but not Co's site).", "known_errors": "The search can miss a lower path or minimum. A second one, with other random starts and twice the effort, moved 5 of 58 random cases' barriers by over 0.1 eV: one down by 0.4 eV (53%), and four up by 8 to 14%. Another learned potential led DFT to a barrier over 0.1 eV lower in 2 of 27 (by 4 to 5%), and to such a deeper minimum in 1 of 28 (by 7% of its binding). Cells about twice as large moved 10 barriers by 0.05 eV on average (1.5% of their mean, but 45% of the smallest), and their binding energies by up to 7%, though the cases that depend most on the k-mesh weren't among them. In 4 cases VASP, on the same structures, differed by up to 0.02 eV in the barrier (at most 8%) and up to 0.13 eV in the binding energy (29% of that one).", "definitions": "A minimum counts if the guest has pulled none of the sheet's atoms from its place and lies within 3.9 Å of the defect's axis, or else only where no other was found. A landing is the lowest such one that an atom dropped from that side relaxed into, which can lie within the sheet, or at which the proposed paths stopped at over 0.5 Å from the middle on that side, if the way from there has the same top. A barrier is the path's top over that landing, so it leaves out the energy to get away again afterwards. The binding energy is the free atom's and the empty sheet's, less that of the deepest minimum that counts, which needn't lie on the path. A height is over the sheet's middle plane, as that lies about the atom. The solid metal is fcc Ir.", "empty_sheet": {"cell": "B35N33", "unstrained_lattice_constant_A": 2.499, "faces_are_alike": true, "widest_straight_channel_radius_to_the_nuclei_A": 2.35, "buckling_A": 0.0, "cell_moment_muB": {"r²SCAN+rVV10": 0.0, "HSE06+rVV10": 0.0, "rev-vdW-DF2": 0.0, "RPBE": 0.0}, "highest_filled_and_lowest_empty_level_from_the_upper_vacuum_eV": {"r²SCAN+rVV10": [-6.24, -2.05], "HSE06+rVV10": [-6.78, -1.82]}, "about": "This is the lowest form that was found from starts near the plain cut. One whose atoms have hopped to other sites could be lower.", "largest_move_as_the_opening_relaxed_A": 0.27}, "free_atom_moment_muB": {"r²SCAN+rVV10": 3.0, "HSE06+rVV10": 3.0, "rev-vdW-DF2": 3.0, "RPBE": 3.0}, "outcome": "A negative barrier means that those single points put the top's structure under the landing's, so that they show no barrier at that structure. In r²SCAN+rVV10 the opening holds the atom 4.8 eV more tightly than the perfect sheet does, so getting away costs more than passing.", "energies": {"barrier_from_above_eV": {"r²SCAN+rVV10": 0.01, "HSE06+rVV10": -0.01, "rev-vdW-DF2": 0.02, "RPBE": 0.05}, "binding_energy_eV": {"r²SCAN+rVV10": 5.92, "HSE06+rVV10": 5.85, "rev-vdW-DF2": 5.72, "RPBE": 4.73}, "top_over_the_free_atom_eV": {"r²SCAN+rVV10": -5.9, "HSE06+rVV10": -5.86, "rev-vdW-DF2": -5.7, "RPBE": -4.68}, "deepest_minimum_over_the_solid_metal_eV": {"r²SCAN+rVV10": 1.67}, "top_over_the_solid_metal_eV": {"r²SCAN+rVV10": 1.68}, "deepest_minimum_over_an_adatom_on_the_perfect_sheet_eV": {"r²SCAN+rVV10": -4.85, "HSE06+rVV10": -4.95, "rev-vdW-DF2": -4.73, "RPBE": -4.5}, "top_over_an_adatom_on_the_perfect_sheet_eV": {"r²SCAN+rVV10": -4.84, "HSE06+rVV10": -4.96, "rev-vdW-DF2": -4.71, "RPBE": -4.45}}, "agreement": {"barrier_from_above": "The 4 functionals span 0.06 eV, and differ in sign.", "binding_energy": "The 4 functionals span 1.19 eV (20% of r²SCAN+rVV10's value), and agree on the sign.", "top_over_the_free_atom": "The 4 functionals span 1.22 eV (21% of r²SCAN+rVV10's value), and agree on the sign."}, "landing_from_above": {"height_A": 0.07, "nearest_neighbours_A": {"B": [2.13, 2.13, 2.32, 2.32]}, "guest_hirshfeld_moment_muB": 0.99, "guest_bader_charge_e": -0.3, "sheet_bonds_opened": ["B–B from 2.00 to 2.51 Å", "B–B from 2.00 to 2.51 Å"], "largest_move_of_a_sheet_atom_A": 0.6, "cell_moment_muB": {"r²SCAN+rVV10": 1.0, "HSE06+rVV10": 1.0, "rev-vdW-DF2": 1.0, "RPBE": 1.0}, "highest_filled_and_lowest_empty_level_from_the_upper_vacuum_eV": {"r²SCAN+rVV10": [-5.19, -4.18], "HSE06+rVV10": [-5.71, -3.54]}}, "top_of_the_path": {"height_A": 0.0, "nearest_neighbours_A": {"B": [2.14, 2.14, 2.32, 2.32]}, "guest_hirshfeld_moment_muB": 0.99, "guest_bader_charge_e": -0.29, "largest_move_of_a_sheet_atom_A": 0.45, "cell_moment_muB": {"r²SCAN+rVV10": 1.0, "HSE06+rVV10": 1.0, "rev-vdW-DF2": 1.0, "RPBE": 1.0}, "highest_filled_and_lowest_empty_level_from_the_upper_vacuum_eV": {"r²SCAN+rVV10": [-5.16, -4.17], "HSE06+rVV10": [-5.69, -3.52]}, "energy_of_bending_the_sheet_alone_eV": 2.91}, "path": {"about": "From above to below, in r²SCAN+rVV10. Energies count from the landing from above, and the images' include the smearing's entropy.", "steps": [{"minimum_eV": 0.0, "height_A": 0.07, "nearest_neighbours_A": {"B": [2.13, 2.13, 2.32, 2.32]}}, {"hop": "climbed", "top_eV": 0.01, "images_height_A": [0.07, 0.04, 0.0, -0.04, -0.07], "images_eV": [0.0, 0.01, 0.01, 0.0, 0.0], "images_cell_moment_muB": [1.0, 1.0, 1.0, 1.0, 1.0]}, {"minimum_eV": 0.0, "height_A": -0.07, "nearest_neighbours_A": {"B": [2.13, 2.13, 2.32, 2.32]}}], "crosses_this_far_from_the_axis_A": 0.4}, "structures": {"about": "Cartesian positions in Å, from r²SCAN+rVV10, of the guest and of 24 of the sheet's atoms about its way.", "cell": [[14.996, 0.0, 0.0], [-7.498, 12.987, 0.0], [0.0, 0.0, 14.0]], "empty": ["B -1.00 2.13 0.00", "N -1.22 3.57 0.00", "B 2.49 -4.29 0.00", "B 1.34 -1.93 0.00", "N 2.48 -2.84 0.00", "B 2.34 -0.19 0.00", "N 3.70 -0.73 0.00", "B 1.00 2.13 0.00", "N 2.26 1.31 0.00", "B 0.00 4.34 0.00", "N 1.22 3.57 0.00", "B 3.76 -2.17 0.00", "B 3.61 2.09 0.00", "N -3.70 -0.73 0.00", "B -2.49 -4.29 0.00", "N -1.23 -4.98 0.00", "B -3.76 -2.17 0.00", "N -2.48 -2.84 0.00", "B -2.34 -0.19 0.00", "B -3.61 2.09 0.00", "N -2.26 1.31 0.00", "B 0.00 -4.17 0.00", "B -1.34 -1.93 0.00", "N 0.00 -2.61 0.00"], "landing_from_above": ["Ir 0.00 -0.40 0.03", "B -1.08 2.19 0.05", "N -1.21 3.63 0.04", "B 2.47 -4.33 -0.10", "B 1.12 -2.20 -0.15", "N 2.42 -2.87 -0.05", "B 2.29 0.01 0.05", "N 3.61 -0.69 0.06", "B 1.08 2.19 0.05", "N 2.36 1.46 0.06", "B 0.00 4.40 0.03", "N 1.21 3.63 0.04", "B 3.67 -2.14 0.02", "B 3.66 2.16 0.06", "N -3.61 -0.69 0.06", "B -2.47 -4.33 -0.10", "N -1.26 -5.12 -0.18", "B -3.67 -2.14 0.03", "N -2.42 -2.87 -0.05", "B -2.29 0.01 0.05", "B -3.66 2.16 0.06", "N -2.36 1.46 0.06", "B 0.00 -4.46 -0.29", "B -1.12 -2.20 -0.14", "N 0.00 -3.05 -0.41"], "top_of_the_path": ["Ir 0.00 -0.38 0.00", "B -1.09 2.19 0.00", "N -1.21 3.63 0.00", "B 2.47 -4.33 0.00", "B 1.13 -2.20 0.00", "N 2.43 -2.87 0.00", "B 2.29 0.01 0.00", "N 3.61 -0.69 0.00", "B 1.09 2.19 0.00", "N 2.36 1.46 0.00", "B 0.00 4.39 0.00", "N 1.21 3.63 0.00", "B 3.67 -2.14 0.00", "B 3.67 2.16 0.00", "N -3.61 -0.69 0.00", "B -2.47 -4.33 0.00", "N -1.26 -5.12 0.00", "B -3.67 -2.14 0.00", "N -2.43 -2.87 0.00", "B -2.29 0.01 0.00", "B -3.67 2.16 0.00", "N -2.36 1.46 0.00", "B 0.00 -4.46 0.00", "B -1.13 -2.20 0.00", "N 0.00 -3.06 0.00"]}, "run_times": ["relaxation with r²SCAN+rVV10 in our DFT code (2 atoms): 4 s on 8 vCPUs (AMD EPYC).", "starting structures, relaxed by the learned potential PET-MAD-S 1.6 (68 atoms): 52 s on 4 vCPUs (AMD EPYC).", "r²SCAN+rVV10 relaxations in our DFT code, with searches for lower electronic states, 24 runs (68 to 69 atoms): 28 to 182 s each on 16 vCPUs (AMD EPYC).", "a search for resting places and paths, by the learned potential PET-MAD-S 1.6 (69 atoms): 174 s on 8 vCPUs (AMD EPYC).", "r²SCAN+rVV10 climbing elastic band in our DFT code, with a search for lower electronic states at its top (69 atoms): 325 s on 16 vCPUs (AMD EPYC).", "single points in our DFT code, with searches for lower electronic states, by r²SCAN+rVV10, rev-vdW-DF2, RPBE, 4 runs (1 to 69 atoms): 55 to 139 s each on 16 vCPUs (AMD EPYC).", "HSE06+rVV10 single point in our DFT code, started from r²SCAN+rVV10's, with searches for lower electronic states, 4 runs (1 to 69 atoms): 19 to 32 s each on one H200.", "single points in our DFT code, with searches for lower electronic states, by r²SCAN+rVV10 (68 atoms): 61 s on 16 vCPUs (AMD EPYC).", "r²SCAN+rVV10 relaxation of the solid metal in our DFT code (1 atoms): 9 s on 8 vCPUs (AMD EPYC)."]}